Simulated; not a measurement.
{"formula": "Gd3CuGeS7", "space_group": "P6_3", "property": "phonon spectrum", "method": {"name": "harmonic phonons by finite displacements in r²SCAN", "program": "The DFT code for the forces and phonopy 4.13 for the interpolation, with our own scripts for the force constants and sums", "known_error": "In our tests of r²SCAN on magnetic insulators, mostly with a U, the highest optical frequency at Γ, without any longitudinal shift, was typically 1% from the measured one and at worst 35% (17 crystals), and the entropy, which lacks the spins' part, up to 22% too low (4)."}, "notes": ["The force constants are from frozen waves at 8 distinct wavevectors, on a superlattice that is at least 11 Å across.", "Its magnetic state has less symmetry than its space group, as has any distortion that comes with it, which can split modes, and where it makes two kinds of one named point, the softer is listed.", "The LO–TO splitting is from Born charges and ε∞ found by perturbation theory with PBEsol, on the crystal as relaxed in PBEsol, so the longitudinal modes and the highest frequency are less sure than the rest.", "The optical frequencies at Γ are without the shift of the longitudinal modes.", "The sums over the modes are given whether or not the crystal survives to each temperature, and leave out anharmonicity, thermal expansion and the spins' part.", "The forces are those of its calculated ferrimagnetic order at 0 K.", "An instability between the calculated wavevectors could be missed, as could a weak one to a uniform strain.", "The Debye temperature is that of a Debye spectrum with the same mean frequency, and can lie far from the usual one, which rests on the sound waves.", "The dispersion's lines are in the reciprocal axes of the conventional cell, and run from Γ up to the wave that doubles the primitive cell. A point with * is interpolated, which is least sure for the lowest branches, and can make a real mode imaginary. At ζ = 0 the longitudinal modes have their shift for that direction. The moments make some equivalent directions unlike. Each line is only one of those, and its indices don't say which.", "The remaining notes are on the crystal's structure and ground state.", "The gap in r²SCAN is typically 20 to 30% too narrow, by our tests.", "r²SCAN can choose the wrong magnetic order, or give one to a crystal that really has none."], "caution": "The crystal's structure or ground state is in some doubt; see the notes after the results.", "values": {"has_imaginary_modes": false, "highest_frequency_cm-1": 435, "optical_frequencies_at_gamma_cm-1": [48, 70, 76, 76, 77, 77, 83, 84, 84, 85, 89, 102, 102, 102, 102, 113, 113, 113, 113, 127, 128, 128, 128, 128, 129, 147, 152, 168, 169, 169, 182, 182, 194, 194, 198, 207, 210, 210, 215, 216, 216, 217, 234, 237, 241, 241, 254, 254, 254, 255, 278, 280, 280, 295, 295, 304, 315, 326, 326, 327, 327, 368, 368, 381, 381, 394, 394, 428, 428], "highest_longitudinal_frequency_at_gamma_cm-1": 435, "frequencies_at_zone_boundary_cm-1": {"M": [44, 44, 49, 49, 68, 71, 75, 75, 78, 83, 84, 87, 88, 90, 92, 94, 96, 98, 108, 115, 119, 121, 123, 124, 124, 130, 132, 139, 144, 148, 164, 167, 171, 184, 187, 190, 191, 200, 204, 211, 211, 214, 216, 217, 219, 235, 237, 245, 247, 249, 257, 258, 274, 278, 287, 289, 293, 298, 308, 316, 323, 326, 326, 328, 368, 368, 381, 390, 394, 396, 428, 428], "A": [59, 59, 61, 61, 66, 66, 68, 68, 75, 75, 79, 79, 91, 91, 103, 103, 107, 107, 117, 117, 119, 119, 119, 119, 126, 126, 133, 133, 163, 163, 172, 172, 172, 172, 190, 190, 199, 199, 202, 202, 222, 222, 223, 223, 224, 224, 246, 246, 248, 248, 257, 257, 272, 272, 284, 284, 296, 296, 310, 310, 325, 325, 326, 326, 373, 373, 386, 386, 387, 387, 430, 430], "L": [59, 59, 61, 61, 66, 66, 70, 70, 80, 80, 84, 84, 86, 86, 101, 101, 108, 108, 116, 116, 119, 119, 124, 124, 127, 127, 130, 130, 160, 160, 172, 172, 175, 175, 187, 187, 201, 201, 205, 205, 213, 213, 222, 222, 229, 229, 241, 241, 248, 248, 257, 257, 277, 277, 283, 283, 295, 295, 312, 312, 324, 324, 326, 326, 373, 373, 386, 386, 387, 387, 429, 429]}, "dispersion_cm-1": {"(ζ, 0, 0)": {"ζ = 0": [0, 0, 0, 48, 70, 76, 76, 77, 77, 83, 84, 84, 85, 89, 102, 102, 102, 103, 113, 113, 113, 115, 127, 128, 128, 128, 129, 137, 147, 152, 168, 169, 170, 182, 182, 194, 194, 198, 207, 210, 210, 215, 217, 217, 218, 234, 237, 241, 254, 254, 254, 255, 278, 280, 280, 281, 295, 298, 304, 315, 325, 325, 327, 328, 368, 368, 381, 390, 393, 393, 428, 428], "ζ = 1/4*": [26, 26, 43, 50, 65, 71, 73, 77, 78, 82, 82, 85, 88, 91, 96, 98, 100, 101, 113, 114, 116, 118, 123, 126, 128, 129, 130, 138, 145, 150, 165, 168, 171, 183, 185, 192, 192, 198, 206, 210, 211, 215, 216, 217, 219, 234, 237, 242, 249, 252, 256, 258, 275, 279, 284, 285, 294, 298, 306, 316, 324, 326, 327, 328, 368, 368, 381, 390, 394, 395, 428, 428], "ζ = 1/2": [44, 44, 49, 49, 68, 71, 75, 75, 78, 83, 84, 87, 88, 90, 92, 94, 96, 98, 108, 115, 119, 121, 123, 124, 124, 130, 132, 139, 144, 148, 164, 167, 171, 184, 187, 190, 191, 200, 204, 211, 211, 214, 216, 217, 219, 235, 237, 245, 247, 249, 257, 258, 274, 278, 287, 289, 293, 298, 308, 316, 323, 326, 326, 328, 368, 368, 381, 390, 394, 396, 428, 428]}, "(ζ, ζ, 0)": {"ζ = 0": [0, 0, 0, 48, 70, 76, 76, 77, 77, 83, 84, 84, 85, 89, 102, 102, 102, 103, 113, 113, 113, 115, 127, 128, 128, 128, 129, 137, 147, 152, 168, 169, 170, 182, 182, 194, 194, 198, 207, 210, 210, 215, 217, 217, 218, 234, 237, 241, 254, 254, 254, 255, 278, 280, 280, 281, 295, 298, 304, 315, 325, 325, 327, 328, 368, 368, 381, 390, 393, 393, 428, 428], "ζ = 1/3*": [45, 53, 56, 56, 59, 59, 72, 79, 80, 86, 86, 86, 88, 90, 93, 93, 95, 107, 107, 107, 121, 121, 121, 123, 123, 132, 132, 138, 146, 146, 163, 169, 169, 185, 188, 188, 192, 202, 202, 209, 213, 213, 217, 217, 220, 235, 239, 246, 246, 247, 258, 258, 273, 283, 283, 294, 294, 294, 309, 316, 324, 324, 328, 328, 368, 368, 381, 393, 393, 395, 428, 428], "ζ = 1/2": [44, 44, 49, 49, 68, 71, 75, 75, 78, 83, 84, 87, 88, 90, 92, 94, 96, 98, 108, 115, 119, 121, 123, 124, 124, 130, 132, 139, 144, 148, 164, 167, 171, 184, 187, 190, 191, 200, 204, 211, 211, 214, 216, 217, 219, 235, 237, 245, 247, 249, 257, 258, 274, 278, 287, 289, 293, 298, 308, 316, 323, 326, 326, 328, 368, 368, 381, 390, 394, 396, 428, 428]}, "(0, 0, ζ)": {"ζ = 0": [0, 0, 0, 49, 74, 76, 76, 77, 77, 83, 84, 84, 85, 89, 102, 102, 102, 102, 113, 113, 113, 113, 127, 128, 128, 128, 128, 131, 149, 152, 169, 169, 182, 182, 194, 194, 197, 198, 209, 210, 210, 215, 215, 217, 217, 237, 240, 241, 241, 254, 254, 254, 270, 278, 280, 280, 295, 295, 304, 317, 325, 325, 327, 327, 368, 369, 381, 381, 393, 393, 428, 435], "ζ = 1/4*": [36, 38, 55, 61, 68, 69, 69, 69, 79, 80, 80, 81, 86, 88, 100, 102, 105, 107, 114, 117, 117, 121, 126, 126, 127, 127, 128, 133, 154, 155, 165, 177, 177, 181, 185, 191, 198, 202, 203, 209, 211, 215, 219, 219, 223, 235, 242, 243, 247, 249, 253, 263, 269, 276, 276, 290, 291, 297, 306, 314, 325, 325, 326, 327, 370, 372, 382, 384, 391, 392, 429, 433], "ζ = 1/2": [59, 59, 61, 61, 66, 66, 68, 68, 75, 75, 79, 79, 91, 91, 103, 103, 107, 107, 117, 117, 119, 119, 119, 119, 126, 126, 133, 133, 163, 163, 172, 172, 172, 172, 190, 190, 199, 199, 202, 202, 222, 222, 223, 223, 224, 224, 246, 246, 248, 248, 257, 257, 272, 272, 284, 284, 296, 296, 310, 310, 325, 325, 326, 326, 373, 373, 386, 386, 387, 387, 430, 430]}}, "density_of_states": {"bin_width_cm-1": 25, "percent_of_modes": [0, 2, 9, 11, 11, 7, 5, 7, 10, 7, 5, 7, 5, 4, 3, 6, 0, 3]}, "mean_frequency_cm-1": 200, "mean_frequency_by_element_cm-1": {"Gd": 100, "Cu": 146, "Ge": 216, "S": 249}, "debye_temperature_of_the_mean_frequency_K": 384, "widest_gap_cm-1": 39, "branch_groups": [{"branches": 52, "range_cm-1": [0, 263], "kinetic_energy_percent": {"S": 48, "Gd": 34}}, {"branches": 8, "range_cm-1": [269, 317], "kinetic_energy_percent": {"S": 95}}, {"branches": 4, "range_cm-1": [323, 329], "kinetic_energy_percent": {"S": 75, "Cu": 24}}, {"branches": 2, "range_cm-1": [368, 374], "kinetic_energy_percent": {"S": 98}}, {"branches": 4, "range_cm-1": [381, 396], "kinetic_energy_percent": {"S": 70, "Ge": 29}}, {"branches": 2, "range_cm-1": [428, 435], "kinetic_energy_percent": {"S": 70, "Ge": 30}}], "zero_point_energy_meV_per_atom": 37.2, "vibrational_free_energy_meV_per_atom": {"50 K": 37, "100 K": 33, "200 K": 16, "298 K": -11, "600 K": -137, "1000 K": -362}, "vibrational_entropy_J_per_K_mol_atoms": {"50 K": 3.3, "100 K": 10.2, "200 K": 22.3, "298 K": 31.0, "600 K": 47.6, "1000 K": 60.1}, "isochoric_heat_capacity_J_per_K_mol_atoms": {"50 K": 6.4, "100 K": 13.8, "200 K": 20.5, "298 K": 22.7, "600 K": 24.3, "1000 K": 24.7}, "isochoric_specific_heat_at_298_K_J_per_g_K": 0.327, "mean_on_site_force_constant_N_per_m": {"Gd": 112, "Cu": 109, "Ge": 272, "S": 131}, "rms_displacement_along_one_axis_at_298_K_Å": {"Gd": 0.088, "Cu": 0.108, "Ge": 0.081, "S": 0.089}, "rms_displacement_along_one_axis_at_0_K_Å": {"Gd": 0.036, "Cu": 0.049, "Ge": 0.04, "S": 0.05}, "rms_displacement_by_axis_at_298_K_Å": {"Gd": {"c": 0.094, "perpendicular to c": 0.084}, "Cu": {"c": 0.139, "perpendicular to c": 0.089}, "Ge": {"c": 0.073, "perpendicular to c": 0.085}, "S": {"c": 0.093, "perpendicular to c": 0.086}}}, "structure": {"cell": {"a": 9.96, "c": 5.824}, "sites": [["Gd", "6c", 0.1315, 0.3573, 0], ["Cu", "2a", 0, 0, 0.0496], ["Ge", "2b", "1/3", "2/3", 0.417], ["S", "2b", "1/3", "2/3", 0.7921], ["S", "6c", 0.0961, 0.2555, 0.533], ["S", "6c", 0.1008, 0.58, 0.2601]], "relaxed_in": "r²SCAN", "starting_structure": "a calculated one from the Materials Project"}, "ground_state": {"method": "r²SCAN", "program": "dft", "energy_above_hull_meV_per_atom": 0, "magnetic_order": "ferrimagnetic", "kind_of_order_is_decided_in_this_method": false}, "notes_on_the_results": {"notes": ["The zone's boundary is listed only where a wave doubles the cell. The softest mode there has 68% of its kinetic energy on Gd and 20% on S, and moves the atoms mostly perpendicular to c. Gd moves furthest.", "The remaining notes are on the crystal's structure and ground state.", "The magnetic order is undecided, since the lowest states are too close to rank with confidence."]}, "run_times": {"this_property": ["r²SCAN single point, 325 runs (spin-polarised): from 49 s (24 atoms, 64 k-points) to 2.9 min (48 atoms, 32 k-points) on 16 vCPUs (AMD EPYC), summing to 11 h.", "PBEsol single point (24 atoms, 36 k-points, spin-polarised): 69 s on 4 vCPUs (AMD EPYC).", "PBEsol single point (24 atoms, 112 k-points, spin-polarised): 56 s on 16 vCPUs (AMD EPYC).", "PBEsol relaxation (24 atoms, 36 k-points, spin-polarised, 6 steps): 36 s on 16 vCPUs (AMD EPYC).", "PBEsol single point with band energies, 2 runs (24 atoms, 112 k-points, spin-polarised): 70 s (bands at 25 k-points) and 2.2 min (bands at 116 k-points) on 16 vCPUs (AMD EPYC).", "PBEsol DFPT permittivity and Born charges with their ground state (24 atoms, 96 k-points, further k-points of its own for the field's response, spin-polarised): 6.0 min on 16 vCPUs (AMD EPYC).", "phonopy, phonon spectrum and thermal properties from given force constants (24 atoms): 6 s on 4 vCPUs (AMD EPYC).", "phonopy, phonon density of states from given force constants (24 atoms): 2 s on 4 vCPUs (AMD EPYC).", "phonopy, phonon dispersion from given force constants (24 atoms): 2 s on 4 vCPUs (AMD EPYC).", "Together these used 178 vCPU-hours."]}}